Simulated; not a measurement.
{"formula": "SrF2", "space_group": "Fm-3m", "property": "an insulator's quasiparticle gap, as photoemission measures it", "method": {"name": "a repeat of G₀W₀, starting from the crystal as relaxed in r²SCAN", "program": "VASP 6.6.1", "settings": {"start": "r²SCAN"}, "as_run": ["G₀W₀ was repeated only on a coarser k-mesh and with the smaller bases, with no estimate of the repeat's own error. The corrections for finer meshes and for the largest basis are our DFT code's in both results, and are unchecked."], "by_quantity": ["band gap, least direct gap: G₀W₀ from r²SCAN"], "the_first_calculation_in_general": "One step of many-body perturbation theory corrects a starting functional's band edges for screened exchange and correlation. Excitons, phonons and spin–orbit coupling, which usually lower absorption edges, are left out. Started from r²SCAN it averaged 0.1 eV above 24 simple solids' measured gaps, and started from HSE06 0.3, scattering by 0.2. From r²SCAN, shallow filled d levels left gaps too narrow, by 1.4 eV in CuCl and 0.5 in ZnO, probably partly because our basis is incomplete. Our DFT code calculates the quasiparticle levels. Our own scripts extrapolate them in plane waves and k-points, interpolate the corrections onto the crystal's denser bands, and for heavy atoms may estimate spin–orbit coupling from its effect in r²SCAN."}, "notes": ["VASP repeated G₀W₀ from r²SCAN on the ground state's structure, with its own PAW files, on 64 k-points. VASP also repeated the runs that extrapolate the basis, up to a cutoff of 400 eV in the screening, on a coarse mesh. The corrections for finer meshes and higher cutoffs are our DFT code's."], "caution": "Some of these results are doubtful; see the notes after them.", "structure": {"cell": {"a": 5.791}, "sites": [["Sr", "4a", 0, 0, 0], ["F", "8c", 0.25, 0.25, 0.25]], "relaxed_in": "r²SCAN", "starting_structure": "a measured one from the Crystallography Open Database"}, "values": {"band_gap_by_G₀W₀_from_r²SCAN_in_eV": 10.98, "least_direct_gap_by_G₀W₀_from_r²SCAN_in_eV": 11.1, "excess_of_the_least_direct_gap_over_the_band_gap_by_G₀W₀_from_r²SCAN_in_eV": 0.12}, "notes_on_the_results": {"notes": ["Band gap by G₀W₀: 10.98 eV with VASP's runs in place of those of our DFT code, against 11.08 from our DFT code alone. The least direct gap is 11.10 eV, against 11.20.", "G₀W₀ was repeated only on a coarser k-mesh and with the smaller bases, with no estimate of the repeat's own error. The corrections for finer meshes and for the largest basis are our DFT code's in both results, and are unchecked."]}, "run_times": {"this_calculation": ["VASP, G₀W₀@r²SCAN quasiparticle energies with their ground state, 4 runs (3 atoms): from 31 s (2×2×2 k-mesh, 128 bands, 100 eV screening cutoff) to 1.8 min (2×2×2 k-mesh, 896 bands, 400 eV screening cutoff) on 16 vCPUs (AMD EPYC), summing to 4.3 min."]}}